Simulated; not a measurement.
{"formula": "BaAgSeF", "space_group": "P4/nmm", "property": "orbital make-up of the electronic states", "method": {"name": "r²SCAN, with Löwdin's projections of the states", "program": "our DFT code", "known_error": "In our tests on 61 crystals, our DFT code and VASP agreed within 0.05 eV on a centre and 1 point on a share nine times in ten, but another choice of orbitals often changes a share by 10 to 60% of itself, and typically moves a centre by 0.1 eV, or by 0.3 for an early metal's d and 0.7 for a metal's p."}, "notes": ["Our DFT code projects the states on free atoms' orbitals, made orthogonal by Löwdin's method, and our own script averages over energy, so counts and shares are approximate.", "A shell's centre is the mean energy of the middle 80% of its filled states, over all its element's atoms, and its marks are the means around their 10% and 90% points. Its count includes its share of the bonds, so a formally empty shell has one too.", "What a shell has below the lowest energy that is counted, as in the 2s bands of N, O and F, is left out, so its count can be short.", "Energies are from the valence-band top, and states are counted down to −12 eV, or −17 for Ba 5p. A shell may have gaps between its marks, so its centre is a mean and needn't be a level. Weight in a distant band can pull a mark far out, and the centre too.", "The shares of the highest filled and the lowest empty state are means over any states that are degenerate with them. Those within 0.3 eV can differ, since a flatter band nearby can outweigh that state.", "The empty d shell of Ba is projected on for the shares, and not for the counts.", "The d shell of Ba is wide enough to take in part of the neighbours' states, so its weight in the filled states can be too high.", "These states are calculated without spin–orbit coupling, which would split Ba 5p and Se 4p.", "The remaining notes are on the crystal's structure and ground state.", "r²SCAN puts Cu's and Ag's filled d levels too high, so such a compound's gap is typically 0.6 to 1.1 eV too narrow, and can close."], "caution": "Some of these results are doubtful; see the notes after them.", "structure": {"origin_choice": 2, "cell": {"a": 4.354, "c": 9.489}, "sites": [["Ag", "2a", 0.75, 0.25, 0], ["Ba", "2c", 0.25, 0.25, 0.3411], ["Se", "2c", 0.25, 0.25, 0.8185], ["F", "2b", 0.75, 0.25, 0.5]], "relaxed_in": "r²SCAN", "starting_structure": "a calculated one from the Materials Project"}, "values": {"filled_shells": {"Ag 4d": {"electrons_per_atom": 9.9, "centre_eV": -3.54, "lower_mark_eV": -4.4, "upper_mark_eV": -1.8}, "Ba 5p": {"electrons_per_atom": 6.0, "centre_eV": -12.46, "lower_mark_eV": -13.0, "upper_mark_eV": -11.4}, "Se 4p": {"electrons_per_atom": 5.1, "centre_eV": -2.16, "lower_mark_eV": -4.4, "upper_mark_eV": -0.6}, "F 2p": {"electrons_per_atom": 5.7, "centre_eV": -4.95, "lower_mark_eV": -5.2, "upper_mark_eV": -4.5}}, "shares_within_0.3_eV_of_the_valence_band_top_percent": {"Se 4p": 71, "Ag 4d": 22, "Ba 5d": 5, "F 2p": 1, "the rest": 3}, "shares_within_0.3_eV_of_the_conduction_band_bottom_percent": {"Se 4p": 23, "Ba 5d": 2, "F 2p": 1, "the rest": 74}, "shares_of_the_highest_filled_state_percent": {"Se 4p": 74, "Ag 4d": 21, "Ba 5d": 3, "F 2p": 1, "the rest": 1}, "shares_of_the_lowest_empty_state_percent": {"Se 4p": 19, "Ba 5d": 1, "the rest": 80}}, "ground_state": {"method": "r²SCAN", "program": "our DFT code", "energy_above_hull_meV_per_atom": 0, "magnetic_order": "none"}, "notes_on_the_results": {"notes": ["The highest energy at which Ba 5p holds most of the states is −11.95 eV, with no empty range between that and the next filled states.", "The rest of the states lies in shells that aren't named, such as most elements' outer s, or in no orbital, as between the atoms. At the conduction-band bottom it is so large that the named shells are a poor description. Most metals' empty p shells aren't projected on, so their neighbours' counts and shares take in part of that weight."]}, "run_times": {"this_property": ["Our DFT code, r²SCAN single point with density of states, 2 runs (8 atoms, 108 k-points, 1,014-point k-mesh for the density of states): 5 to 13 s each on 16 vCPUs (AMD EPYC).", "Of these, the runs added for the analysis of the shells used 80 vCPU-seconds.", "Of these, the runs added for the analysis of the band edges used 3.5 vCPU-minutes."]}}